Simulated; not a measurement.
{"formula": "ScTi4Zn5", "space_group": "P4/mmm", "property": "magnetic ground state among collinear orders", "method": {"name": "r²SCAN", "program": "dft", "known_error": "On metals with no moment on V to Ni or in an f shell in our tests, it told rightly whether a magnet has a net moment or is an antiferromagnet in 4 of 7, gave moments to 7 of 18 that have no magnetic order, and made weak magnets' moments several times too large. Its competing phases and elements may have used any of our builds. Put on one zero, their energies agreed within 0.13 meV per atom in nine of ten, but about one magnetic run in fifty ended in another state."}, "notes": ["The moments are spins alone, and a site's is that within a sphere whose radius is about 0.4 of its atom's shortest bond.", "A label such as Ti1 counts that element's sites, in the structure's order.", "r²SCAN can give a metal moments that are too large, or that the real one lacks, and can choose the wrong order."], "caution": "Some of these results are doubtful; see the notes after them.", "values": {"magnetic_order": "antiferromagnetic", "kind_of_order_is_decided_in_this_method": true, "net_moment_μB_per_formula_unit": 0.0, "site_moments_μB": {"Sc": [0.12, -0.12], "Ti1": [0.68, -0.68], "Ti2": [0.67, -0.67]}, "list_of_orders": [{"order": "the ground state's order (spins opposed in none of the Ti2–Ti2 pairs at 3.06 Å, half of the Ti1–Ti1 pairs at 3.16 Å, half of the Ti2–Ti2 pairs at 3.16 Å and none of the Ti1–Ti1 pairs at 6.60 Å)", "energy_meV_per_magnetic_atom": -11.4}, {"order": "spins opposed in all of the Ti2–Ti2 pairs at 3.06 Å, half of the Ti1–Ti1 pairs at 3.16 Å, half of the Ti2–Ti2 pairs at 3.16 Å and none of the Ti1–Ti1 pairs at 6.60 Å (0.5 μB on Ti)", "energy_meV_per_magnetic_atom": -11.1}, {"order": "spins opposed in none of the Ti2–Ti2 pairs at 3.06 Å, half of the Ti1–Ti1 pairs at 3.16 Å, half of the Ti2–Ti2 pairs at 3.16 Å and all of the Ti1–Ti1 pairs at 6.60 Å", "energy_meV_per_magnetic_atom": -8.3}, {"order": "parallel spins (0.3 μB on only half of the Ti)", "energy_meV_per_magnetic_atom": 0}]}, "structure": {"cell": {"a": 3.198, "c": 15.615}, "sites": [["Sc", "1a", 0, 0, 0], ["Ti", "2g", 0, 0, 0.2086], ["Ti", "2g", 0, 0, 0.4022], ["Zn", "1d", 0.5, 0.5, 0.5], ["Zn", "2h", 0.5, 0.5, 0.1113], ["Zn", "2h", 0.5, 0.5, 0.3057]], "relaxed_in": "r²SCAN", "starting_structure": "a calculated one from the Alexandria database"}, "ground_state": {"method": "r²SCAN", "program": "dft", "energy_above_hull_meV_per_atom": 34}, "notes_on_the_results": {"notes": ["By their coarse meshes of k-points, the list's energies can be several meV off.", "Spins are parallel out to 3.05 Å, and opposed in half of the Ti1–Ti1 pairs at 3.20 Å and in half of the Ti2–Ti2 pairs at 3.20 Å. The spins form alternating (100) layers, 3.2 Å apart.", "This is the lowest state found from 14 collinear starts. The list's distances and energies, per Ti, are from rougher runs with fewer k-points, on the structure relaxed from parallel spins. With the two compared states relaxed and with the full k-points, this state lies 15.8 meV per Ti below parallel spins. The list leaves out further states, from −7.0 up.", "In its magnetic order, a distortion strains the crystal by up to 0.9%, which is averaged out in the structure that is given."]}}